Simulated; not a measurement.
{"formula": "Ba6AsS2I3", "space_group": "C2/m", "property": "electric field gradients and quadrupole couplings", "method": {"name": "r²SCAN+rVV10", "program": "dft", "known_error": "In our tests on 74 crystals, 83 quadrupole couplings of various elements lay typically 10% from the measured ones, and within 25% four times in five, though small ones can be far off."}, "notes": ["The gradients are for atoms at rest. Vzz is the tensor's principal value of largest size. A coupling is the size of eQVzz/h, for the isotope's tabulated quadrupole moment Q (Stone, IAEA, INDC(NDS)-0833, 2021). A site's number counts its element's sites in the structure's order.", "Spin–orbit coupling is left out, which can move the gradients at and beside I. In our tests it moved some heavy elements' by next to nothing, and Bi's in Bi₂Se₃ by over half."], "caution": "Some of these results are doubtful; see the notes after them.", "structure": {"cell": {"a": 8.058, "b": 13.961, "c": 8.519, "beta": 108.31}, "sites": [["Ba", "4i", 0.2671, 0, 0.7915], ["Ba", "8j", 0.2382, 0.1682, 0.2095], ["As", "2a", 0, 0, 0], ["S", "4g", 0, 0.3329, 0], ["I", "2d", 0, 0.5, 0.5], ["I", "4h", 0, 0.165, 0.5]], "relaxed_in": "r²SCAN+rVV10", "starting_structure": "a calculated one from the Alexandria database"}, "values": {"sites": {"Ba1": {"Vzz_1e21_V_per_m2": -3.35, "asymmetry": 0.2, "isotope": "137Ba", "quadrupole_coupling_size_MHz": 19.1, "highest_NQR_line_MHz": 9.63}, "Ba2": {"Vzz_1e21_V_per_m2": -3.1, "asymmetry": 0.24, "isotope": "137Ba", "quadrupole_coupling_size_MHz": 17.7, "highest_NQR_line_MHz": 8.94}, "As": {"Vzz_1e21_V_per_m2": 2.15, "asymmetry": 0.06, "isotope": "75As", "quadrupole_coupling_size_MHz": 16.2, "highest_NQR_line_MHz": 8.09}, "S": {"Vzz_1e21_V_per_m2": 0.73, "asymmetry": 0.02, "isotope": "33S", "quadrupole_coupling_size_MHz": 1.22, "highest_NQR_line_MHz": 0.61}, "I1": {"Vzz_1e21_V_per_m2": -2.53, "asymmetry": 0.7, "Vzz_axis": "at 51° to its shortest bond (to Ba)", "isotope": "127I", "quadrupole_coupling_size_MHz": 42.0, "highest_NQR_line_MHz": 11.7}, "I2": {"Vzz_1e21_V_per_m2": 2.11, "asymmetry": 0.58, "Vzz_axis": "at 44° to its shortest bond (to Ba)", "isotope": "127I", "quadrupole_coupling_size_MHz": 35.2, "highest_NQR_line_MHz": 9.97}}}, "ground_state": {"method": "r²SCAN+rVV10", "program": "dft", "energy_above_hull_meV_per_atom": 0, "magnetic_order": "none"}, "notes_on_the_results": {"notes": ["By Löwdin's projections, I1's p orbital along the axis of Vzz holds 1.77 electrons, and the two across it 1.75 each on average; I2's p orbital along the axis of Vzz holds 1.73 electrons, and the two across it 1.77 each on average. These counts move charge from anions to cations, so they compare only between sites with like neighbours, and to about 0.03 electron. In our tests an imbalance of under 0.2 electron followed the gradient poorly.", "At Ba1, Ba2, As and S, a coarser mesh of k-points may change the gradient by up to a quarter, or by 0.04 × 10²¹ V/m² where it is small."]}, "run_times": {"this_property": ["r²SCAN+rVV10 single point with electric field gradients, 2 runs (12 atoms): 24 s (200 k-points) and 41 s (448 k-points) on 16 vCPUs (Intel Xeon).", "r²SCAN+rVV10 single point (12 atoms, 200 k-points): 35 s on 16 vCPUs (Intel Xeon).", "Together these used 27 vCPU-minutes."]}}